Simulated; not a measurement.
{"formula": "La2Au5Zn3", "space_group": "Ibam", "property": "electric field gradients and quadrupole couplings", "method": {"name": "r²SCAN", "program": "dft", "known_error": "These runs use's own PAW data, which differ from the ground state's."}, "notes": ["The gradients are for atoms at rest. Vzz is the tensor's principal value of largest size. A coupling is the size of eQVzz/h, for the isotope's tabulated quadrupole moment Q (Stone, IAEA, INDC(NDS)-0833, 2021). A site's number counts its element's sites in the structure's order.", "Spin–orbit coupling is left out, which can move the gradients at and beside Au. In our tests it moved some heavy elements' by next to nothing, and Bi's in Bi₂Se₃ by over half."], "caution": "Some of these results are doubtful; see the notes after them.", "values": {"sites": {"La": {"Vzz_1e21_V_per_m2": 2.36, "asymmetry": 0.74, "isotope": "139La", "quadrupole_coupling_size_MHz": 11.7, "highest_NQR_line_MHz": 2.37}, "Au1": {"Vzz_1e21_V_per_m2": 22.1, "asymmetry": 0.39, "Vzz_axis": "along a", "isotope": "197Au", "quadrupole_coupling_size_MHz": 292, "highest_NQR_line_MHz": 150}, "Au2": {"Vzz_1e21_V_per_m2": 2.97, "asymmetry": 0.06, "Vzz_axis": "at 77° to its shortest bond (to Zn)", "isotope": "197Au", "quadrupole_coupling_size_MHz": 39.3, "highest_NQR_line_MHz": 19.7}, "Au3": {"Vzz_1e21_V_per_m2": -18.1, "asymmetry": 1.0, "isotope": "197Au", "quadrupole_coupling_size_MHz": 239, "highest_NQR_line_MHz": 138}, "Zn1": {"Vzz_1e21_V_per_m2": 3.6, "asymmetry": 0.87, "isotope": "67Zn", "quadrupole_coupling_size_MHz": 10.6, "highest_NQR_line_MHz": 2.87}, "Zn2": {"Vzz_1e21_V_per_m2": -2.56, "asymmetry": 0.56, "isotope": "67Zn", "quadrupole_coupling_size_MHz": 7.56, "highest_NQR_line_MHz": 2.15}}}, "structure": {"cell": {"a": 10.83, "b": 12.527, "c": 6.155}, "sites": [["La", "8j", 0.2238, 0.1353, 0], ["Au", "4a", 0, 0, 0.25], ["Au", "8g", 0, 0.2825, 0.25], ["Au", "8j", 0.1704, 0.4045, 0], ["Zn", "4b", 0.5, 0, 0.25], ["Zn", "8j", 0.1017, 0.8574, 0]], "relaxed_in": "r²SCAN", "starting_structure": "a calculated one from the Alexandria database"}, "ground_state": {"method": "r²SCAN", "program": "dft", "energy_above_hull_meV_per_atom": 33, "magnetic_order": "none"}, "notes_on_the_results": {"notes": ["At Au2, a coarser mesh of k-points changes the gradient by 10%.", "By Löwdin's projections in the DFT code, Au1's d orbitals hold 9.72 electrons, and dxy + dx²−y² − (dxz + dyz)/2 − dz² is +0.01, with z along the axis of Vzz; Au2's d orbitals hold 9.73 electrons, and dxy + dx²−y² − (dxz + dyz)/2 − dz² is +0.01, with z along the axis of Vzz; Au3's d orbitals hold 9.68 electrons, and dxy + dx²−y² − (dxz + dyz)/2 − dz² is −0.01, with z along the axis of Vzz. These counts move charge from anions to cations, so they compare only between sites with like neighbours, and to about 0.03 electron. A positive imbalance makes Vzz more positive, but uneven p orbitals, which aren't counted, often outweigh it.", "The gradient at Au1, Au2 and Au3 is less sure than the known error says. Those of linear gold(I) were 11 to 38% too small, and those of square-planar gold(III) up to 1.9 mm/s off, most of all where the measured one is near zero.", "At La, Zn1 and Zn2, a coarser mesh of k-points may change the gradient by up to a quarter, or by 0.04 × 10²¹ V/m² where it is small.", "Where the asymmetry is near 1, Vzz's sign and axis say little."]}, "run_times": {"this_property": ["r²SCAN single point with electric field gradients (20 atoms, 540 k-points): 43 s on 16 vCPUs (Intel Xeon).", "r²SCAN single point with electric field gradients on a coarser k-mesh as a check (20 atoms, 256 k-points): 4.1 min on 4 vCPUs (Intel Xeon).", "r²SCAN single point (20 atoms, 256 k-points): 64 s on 16 vCPUs (Intel Xeon).", "Together these used 45 vCPU-minutes."]}}